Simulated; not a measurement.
{"formula": "RbReO2F4", "space_group": "P-42_1m", "property": "effective masses", "method": {"name": "r²SCAN+rVV10 without spin–orbit coupling or phonons, as the bare bands' conductivity masses, averaged over each edge's carriers at 300 K", "program": "The DFT code and BoltzTraP2 26.3.1"}, "notes": ["A carrier's mass is the harmonic mean over directions.", "The distance to the next band is the least at one k-point, among the states within 0.1 eV of the edge.", "A density-of-states mass gives the effective density of states at 300 K, and can lie under the conductivity mass where a band isn't parabolic.", "Spin–orbit coupling on its heavy atoms can change the masses markedly.", "Values are capped at 50 mₑ. A heavier mass is only rough, and the interpolation's noise can make it far too light.", "The remaining notes are on the crystal's structure and ground state.", "The crystal lies 14 meV per atom above another structure of this formula, one built by analogy with a form of LiReO₂F₄, in space group Cm.", "The gap of a halide in r²SCAN+rVV10 is typically 25 to 35% too narrow, by our tests.", "With spin–orbit coupling a gap in r²SCAN+rVV10 is usually too narrow, so it needn't be nearer the real one than the gap without."], "caution": "Some of these results are doubtful; see the notes after them.", "structure": {"cell": {"a": 5.705, "c": 9.448}, "sites": [["Rb", "2c", 0, 0.5, 0.1169], ["Re", "2c", 0, 0.5, 0.686], ["O", "4e", 0.1639, 0.6639, 0.5752], ["F", "4e", 0.1549, 0.6549, 0.8522], ["F", "4e", 0.2714, 0.7714, 0.281]], "relaxed_in": "r²SCAN+rVV10", "starting_structure": "a calculated one, made by putting other elements into a structure from the Materials Project or the Crystallography Open Database and relaxing it with the learned potential PET-OMat"}, "values": {"electron_mass_mₑ": 39, "electron_masses_by_direction_mₑ": {"in the ab plane": 26, "along c": "over 50"}, "electron_density_of_states_mass_mₑ": 30, "effective_density_of_conduction_states_at_300_K_per_cm3": 4.2e+21, "conduction_bottom_at": "M", "distance_to_the_next_conduction_band_eV": 0.0, "hole_mass_mₑ": "over 50", "hole_masses_by_direction_mₑ": {"in the ab plane": "over 50", "along c": "over 50"}, "hole_density_of_states_mass_mₑ": 44, "effective_density_of_valence_states_at_300_K_per_cm3": 7.2e+21, "valence_top_at": "Z", "distance_to_the_next_valence_band_eV": 0.0}, "ground_state": {"method": "r²SCAN+rVV10", "program": "dft", "energy_above_hull_meV_per_atom": 14, "magnetic_order": "none"}, "notes_on_the_results": {"notes": ["Electrons, whose edge lies at M: 26.1 mₑ in the ab plane and over 6500 along c, with a harmonic mean of 39.1. Their density-of-states mass, with all bands and valleys, is 30.3 mₑ. Two bands meet at the edge, to within 5 meV.", "Holes, whose edge lies at Z: 180 mₑ in the ab plane and 740 along c, with a harmonic mean of 240. Their density-of-states mass, with all bands and valleys, is 43.5 mₑ. Two bands meet at the edge, to within 5 meV.", "The remaining notes are on the crystal's structure and ground state.", "The crystal's relaxation moved far from the starting structure."], "on_the_method": {"known_error": "We have no test on bands as narrow as its electrons' and holes', whose masses depend strongly on the functional, and whose real carriers often hop as small polarons."}}, "run_times": {"this_property": ["r²SCAN+rVV10 single point with band energies (16 atoms, 36 k-points, bands at 24 k-points): 17 s on 4 vCPUs (Intel Xeon).", "r²SCAN+rVV10 single point with band energies, 3 runs (16 atoms, 36 k-points): from 17 s to 52 s (both of those: bands at 320 k-points) on 16 vCPUs, summing to 88 s.", "BoltzTraP2, band interpolation and Boltzmann transport (16 atoms, 6 bands, 56 irreducible k-points): 6 s on 4 vCPUs (AMD EPYC).", "Together these used 25 vCPU-minutes."]}}